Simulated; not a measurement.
{"material": "amorphous Sb₃₇Ge₁₀Te₅₃", "family": "selector and phase-change alloys", "design": {"base": "Te", "second": "Sb", "second_percent": 37, "third": "Ge", "third_percent": 10, "fourth": null, "fourth_percent": 0}, "nominal_atomic_percent": {"Ge": 10.0, "Sb": 37.0, "Te": 53.0}, "method": "One cell of this glass, which learned potentials quenched from the melt and DFT then relaxed. One cell's values scatter about the glass's. The melts were cooled under a load, which was chosen to bring six trial glasses near their measured densities. So fast a quench leaves more disorder than a real glass has, and the composition may really crystallise or unmix. VASP then calculated the cells in r²SCAN+rVV10 at one k-point, without spin. A cell counts as relaxed if no force is over 0.15 eV/Å. A learned potential proposes how the ions follow a strain or a field, and directions in which it slides are pinned. That can leave one cell's modulus a fifth too high. The moduli are Voigt's averages, an upper bound. Neighbours are counted within 0.4 Å of the sum of their covalent radii but not across four-membered rings, and their means are over the atoms. The mean bond length averages each kind of bond's median. The formation energy is from the elements' crystals and molecules, whose runs had their own cutoff and k-meshes, with no correction. The electrons' responses are plain r²SCAN's. The spectrum is of independent electrons on a finer mesh, with the empty bands raised by HSE06's shift. Tauc's line is fitted where α is 100,000 to 400,000 per cm. The index is at 1550 nm, from that spectrum alone. The index leaves out the defects' absorption, below the Tauc gap or under 0.25 eV in r²SCAN. A nearly gapless cell's index can be a fifth from the others'.", "check_against_measurements": {"summary": "Against measurements on chalcogenide films and glasses, this method's mean error, and its root-mean-square error in a change, were: density 3% low and 4% (32 cases, and 1 with no value); Young's modulus 14% low and 20% (32 cases); index 7% high and 11% (18 cases); dielectric constant κ 4% high and 24% (8 cases, and 2 with no value); Tauc gap 22% low and 29% (27 cases). Over amorphous materials of all sorts, they were 1% high and 2% for 50 bond lengths, and 1% high and 13% for 53 coordination numbers. Between like materials the Tauc gap did no better than predicting no change. There were too few cases to judge dielectric constant κ. No formation energy or thermal conductivity was compared.", "properties": {"density": {"bar": "met", "least_change_taken_as_resolved": "10%"}, "Young's modulus": {"bar": "missed, with an error in a change of 20%, against a bar of 13% and 44% for predicting no change", "least_change_taken_as_resolved": "22%"}, "refractive index": {"bar": "missed, with an error in a change of 11%, against a bar of 3.5% and 22% for predicting no change", "least_change_taken_as_resolved": "13%"}, "mean bond length": {"bar": "missed, with an error in a change of 2.7% among films, against a bar of 2% and 22% for predicting no change", "least_change_taken_as_resolved": "4%"}, "mean coordination number": {"bar": "missed, with an error in a change of 13% (15% among films), against a bar of 10% and 69% for predicting no change", "least_change_taken_as_resolved": "17%"}}, "failed": {"Tauc gap, between like materials": "an error in a change of 29%, against a bar of 9% and 24% for predicting no change"}}, "atoms_in_the_cell": {"Ge": 10, "Sb": 36, "Te": 52}, "density_g_per_cm3": 5.752, "youngs_modulus_gpa": 22.605, "mean_coordination": 2.776, "mean_bond_length_angstrom": 2.84, "formation_energy_ev_per_atom": 0.026, "refractive_index": 5.117, "tauc_gap_ev": 0.629, "bulk_modulus_gpa": 16.636, "shear_modulus_gpa": 8.875, "hse06_gap_between_levels_at_gamma_ev": 0.757, "failures": ["It gave no response to a field. The electrons didn't reach self-consistency."], "structure_from_the_learned_potential": {"cubic_cell_side_angstrom": 14.848, "positions_angstrom": {"Ge": [[9.916, 2.948, 2.561], [9.61, 9.316, 7.277], [9.449, 7.268, 0.249], [4.81, 3.929, 10.594], [8.551, 13.844, 9.054], [1.591, 9.503, 5.197], [14.38, 0.707, 6.785], [0.776, 8.256, 8.856], [13.387, 7.098, 6.068], [8.514, 12.64, 11.242]], "Sb": [[7.49, 5.343, 0.123], [5.562, 8.427, 4.771], [10.707, 13.107, 14.278], [1.443, 9.781, 0.233], [2.99, 2.737, 7.751], [10.937, 11.087, 5.738], [6.506, 14.183, 7.287], [1.362, 6.869, 12.203], [3.524, 6.099, 2.202], [11.867, 2.923, 11.532], [9.582, 10.935, 0.951], [8.499, 11.969, 4.366], [8.635, 14.701, 5.336], [5.852, 9.556, 0.786], [4.887, 0.071, 11.142], [10.378, 5.473, 5.767], [14.1, 10.589, 13.236], [3.15, 3.692, 14.055], [9.213, 8.114, 10.715], [12.744, 4.626, 0.233], [3.744, 12.885, 4.199], [2.427, 10.599, 10.075], [12.898, 0.142, 2.749], [13.255, 8.281, 2.202], [3.442, 14.656, 0.835], [6.653, 0.22, 3.264], [8.609, 4.358, 12.474], [13.597, 4.081, 4.233], [10.699, 2.271, 7.962], [5.769, 13.307, 13.604], [0.954, 12.594, 11.553], [8.026, 5.595, 9.884], [12.048, 13.864, 10.481], [2.318, 5.761, 6.326], [2.034, 0.487, 11.011], [6.381, 11.097, 11.741]], "Te": [[3.598, 9.343, 2.919], [8.992, 1.418, 10.038], [6.864, 12.217, 1.372], [11.937, 9.153, 14.667], [4.992, 6.575, 14.538], [8.272, 7.218, 6.381], [3.009, 12.287, 14.2], [0.85, 2.474, 5.19], [13.537, 1.541, 9.767], [11.501, 1.905, 4.508], [10.716, 6.187, 12.904], [5.192, 5.626, 4.428], [11.386, 8.28, 8.862], [14.207, 4.032, 12.732], [1.652, 1.244, 14.003], [2.051, 0.07, 7.949], [10.758, 13.482, 7.721], [13.803, 13.458, 4.988], [10.272, 13.935, 2.276], [13.685, 12.928, 0.181], [10.775, 11.37, 11.644], [0.007, 5.693, 8.122], [11.211, 8.634, 4.099], [14.696, 3.259, 1.8], [7.683, 9.881, 8.963], [13.54, 14.758, 12.863], [10.988, 2.366, 0.249], [14.709, 10.636, 2.597], [6.325, 11.56, 6.172], [0.807, 6.862, 0.116], [5.517, 2.643, 12.824], [7.585, 8.44, 2.685], [4.728, 12.337, 9.689], [2.214, 3.687, 10.37], [3.282, 8.279, 7.117], [13.952, 8.216, 11.236], [4.447, 0.731, 4.995], [1.498, 13.963, 2.765], [5.339, 6.432, 10.562], [3.224, 9.134, 12.354], [5.71, 2.514, 8.58], [8.381, 14.589, 13.063], [7.264, 2.798, 2.314], [14.126, 12.431, 9.284], [3.904, 3.2, 1.861], [8.227, 9.352, 13.776], [2.298, 11.896, 6.353], [8.567, 3.382, 6.329], [10.414, 5.509, 2.889], [0.623, 6.668, 4.174], [11.196, 4.704, 9.383], [14.16, 9.545, 6.951]]}}, "structure_relaxed_by_dft": {"cubic_cell_side_angstrom": 15.023, "positions_angstrom": {"Ge": [[10.053, 2.853, 2.539], [9.603, 9.45, 7.349], [9.406, 7.292, 0.41], [4.775, 3.953, 10.898], [8.862, 13.899, 8.89], [1.604, 9.672, 5.13], [14.624, 0.59, 7.127], [0.404, 8.892, 9.135], [13.431, 7.312, 6.214], [8.687, 12.899, 11.208]], "Sb": [[7.425, 5.407, 0.15], [5.625, 8.565, 4.83], [10.748, 13.211, 14.581], [1.453, 9.963, 0.041], [3.202, 2.632, 7.892], [10.917, 11.204, 5.723], [6.743, 14.349, 7.251], [1.109, 6.829, 12.264], [3.522, 6.262, 2.248], [11.974, 2.948, 11.71], [9.925, 10.798, 0.865], [8.429, 11.944, 4.375], [8.707, 14.714, 5.074], [6.032, 9.737, 0.852], [4.797, 0.152, 11.384], [10.281, 5.51, 5.69], [14.269, 10.814, 13.226], [2.951, 3.684, 14.299], [9.319, 8.153, 10.837], [12.89, 4.589, 0.345], [3.686, 13.147, 4.268], [2.576, 10.484, 9.939], [13.167, 0.179, 2.835], [13.539, 8.314, 2.129], [3.511, 14.706, 0.826], [6.484, 0.14, 3.234], [8.606, 4.404, 12.72], [13.683, 4.17, 4.431], [11.024, 2.477, 7.95], [6.113, 13.599, 13.845], [1.173, 12.556, 11.483], [8.151, 5.578, 10.043], [12.294, 14.038, 10.485], [2.3, 5.975, 6.64], [1.863, 0.447, 11.091], [6.514, 11.47, 11.853]], "Te": [[3.672, 9.544, 2.996], [9.295, 1.34, 9.879], [7.313, 12.519, 1.256], [12.2, 9.195, 14.773], [5.064, 6.922, 14.819], [8.263, 7.32, 6.421], [3.219, 12.387, 14.267], [0.693, 2.712, 5.77], [13.642, 1.691, 9.765], [11.603, 1.823, 4.531], [10.787, 6.131, 13.284], [5.283, 5.769, 4.374], [11.426, 8.46, 8.911], [14.307, 3.997, 12.97], [1.645, 1.164, 14.271], [2.224, 15.022, 8.163], [11.111, 13.609, 7.559], [14.161, 13.769, 5.133], [10.936, 13.415, 2.643], [13.641, 13.146, 14.945], [10.945, 11.683, 11.882], [0.313, 6.294, 8.674], [11.627, 8.515, 4.272], [14.848, 3.283, 2.05], [7.706, 9.88, 9.136], [13.751, 14.988, 12.793], [11.191, 2.255, 0.253], [14.915, 10.728, 2.494], [6.317, 11.718, 6.308], [0.683, 6.995, 0.044], [5.45, 2.891, 13.218], [7.721, 8.607, 2.791], [4.984, 12.824, 9.805], [2.211, 3.578, 10.507], [3.348, 8.526, 7.074], [13.896, 8.342, 11.332], [4.421, 0.784, 5.208], [1.492, 14.151, 2.727], [5.368, 6.38, 10.378], [3.04, 9.046, 12.348], [5.734, 2.084, 9.23], [8.423, 15.011, 12.798], [7.426, 2.602, 2.264], [14.366, 12.546, 9.31], [3.835, 3.37, 1.913], [8.272, 9.432, 13.905], [2.177, 12.084, 6.318], [8.651, 3.353, 6.394], [10.447, 5.452, 2.806], [0.594, 6.678, 4.44], [11.365, 4.81, 9.622], [14.178, 9.797, 6.952]]}}, "run_times": ["melt and quench on a learned NEP in LAMMPS, and an anneal on PET-MAD-S 1.6, 6 runs (98 to 102 atoms): 1,054 to 1,480 s each on 4 vCPUs (AMD EPYC).", "r²SCAN+rVV10 relaxation in VASP, 6 runs (98 to 102 atoms): 763 to 1,452 s each on 16 vCPUs (AMD EPYC, Intel Xeon).", "a step, with no result, 4 runs: 76 to 20,633 s each on 16 vCPUs (AMD EPYC, Intel Xeon).", "r²SCAN+rVV10 elastic constants in VASP, 6 runs (98 to 102 atoms): 1,196 to 2,153 s each on 16 vCPUs (AMD EPYC, Intel Xeon).", "HSE06 levels in VASP, 4 runs (98 to 102 atoms): 171 to 269 s each on 16 vCPUs (AMD EPYC).", "r²SCAN optical spectrum in VASP, 4 runs (98 to 102 atoms): 430 to 812 s each on 16 vCPUs (AMD EPYC, Intel Xeon)."]}